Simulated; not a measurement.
{"formula": "Rb2Li2SiO4", "space_group": "P-1", "property": "point defect", "of": {"defect": "Si vacancy"}, "method": {"name": "r²SCAN supercell at one k-point, searched from several starting structures in PBEsol, corrected for its size, and set against HSE06's band edges", "program": "VASP 6.6.1, with our DFT code for the band edges and the permittivity, and pydefect 0.10.1 for the correction"}, "notes": ["Charges from +2 to −4 were calculated, in a supercell of 72 atoms whose images lie 10.3 Å apart. There, at one mean-value k-point, away from Γ, VASP relaxed 64 defect structures with PBEsol, and then, with r²SCAN, the best at each charge that the defect held. A relaxation stops, often at its first step in the second functional, once it is predicted to gain under 4 meV more in the first or 8 meV in the second, and that gain is counted. One that runs out of steps may have up to 50 meV left. The size correction (after Kumagai and Oba) uses a static permittivity of 7.0 to 9.9 by axis.", "The remaining notes are on the crystal's structure and ground state.", "The gap in r²SCAN is typically 20 to 30% too narrow, by our tests."], "caution": "Some of these results are doubtful; see the notes after them.", "structure": {"cell": {"a": 5.458, "b": 5.634, "c": 8.672, "alpha": 83.65, "beta": 74.92, "gamma": 85.94}, "sites": [["Rb", "2i", 0.025, 0.1521, 0.2651], ["Rb", "2i", 0.2911, 0.7256, 0.0205], ["Li", "2i", 0.1971, 0.593, 0.4197], ["Li", "2i", 0.4287, 0.1857, 0.4387], ["Si", "2i", 0.3535, 0.3137, 0.72], ["O", "2i", 0.1398, 0.3581, 0.6128], ["O", "2i", 0.2298, 0.2057, 0.9023], ["O", "2i", 0.4196, 0.8663, 0.3807], ["O", "2i", 0.4994, 0.5598, 0.7191]], "relaxed_in": "r²SCAN", "starting_structure": "a calculated one from the Materials Project"}, "values": {"host_band_gap_eV": 5.73, "stable_charges": [2, 1, 0, -1, -2, -3, -4], "further_charges_may_be_stable": true, "transition_levels": [{"charges": "+2/+1", "above_valence_band_eV": 0.72, "below_conduction_band_eV": 5.01}, {"charges": "+1/0", "above_valence_band_eV": 1.7, "below_conduction_band_eV": 4.03}, {"charges": "0/-1", "above_valence_band_eV": 2.48, "below_conduction_band_eV": 3.25}, {"charges": "-1/-2", "above_valence_band_eV": 3.05, "below_conduction_band_eV": 2.68}, {"charges": "-2/-3", "above_valence_band_eV": 4.53, "below_conduction_band_eV": 1.2}, {"charges": "-3/-4", "above_valence_band_eV": 4.77, "below_conduction_band_eV": 0.96}], "formation_energy_with_fermi_level_at_valence_band_top_eV": {"+2": 0.97, "+1": 1.68, "0": 3.38, "-1": 5.86, "-2": 8.91, "-3": 13.45, "-4": 18.22}, "formation_energy_with_fermi_level_in_mid_gap_eV": 3.0, "growth_for_these_energies": {"favours_the_defect": "most", "chemical_potentials_from_elements_at_0_K_eV": {"Si": -9.46}, "in_equilibrium_with": ["O₂ gas at 1000 K and 1 bar", "solid Rb₃LiSiO₄ (structure by analogy)", "solid Li₂O from the Materials Project"]}, "opposite_growth": {"chemical_potentials_from_elements_at_0_K_eV": {"Si": -0.15}, "in_equilibrium_with": ["solid RbLi₇Si₂O₈ from the Materials Project", "solid RbSi from the Materials Project", "solid Rb₂SiO₃ from the Materials Project"], "adds_to_formation_energy_eV": 9.31}, "unpaired_electrons": {"+2": 0, "+1": 1, "0": 0, "-1": 1, "-2": 0, "-3": 1, "-4": 0}, "capture_of_a_carrier": {"charge_before": -2, "captures": "hole", "zero_phonon_line_eV": 3.05, "relaxation_energy_eV": 1.08, "mean_phonon_energy_meV": 45, "huang_rhys_factor": null, "classical_barrier_to_nonradiative_capture_eV": 0.91, "emission_peak_if_radiative_eV": 1.97, "emission_width_at_300_K_eV": 0.62}}, "ground_state": {"method": "r²SCAN", "program": "our DFT code", "energy_above_hull_meV_per_atom": 0, "magnetic_order": "none"}, "notes_on_the_results": {"notes": ["Aligned by the mean electrostatic potential, HSE06's valence-band top lies 0.81 eV below r²SCAN's, and its conduction-band bottom 0.14 eV above r²SCAN's, whose gap is 4.78 eV with the supercell's settings. Unless it is said below, a deep level stays put while those edges move, so its depth changes by that edge's shift.", "At a charge of −4, one Rb atom nearby moves 1.4 Å towards the site, and then has 4 O at 2.65 to 3.18 Å, 3 Li at 3.01 to 3.12 Å and 1 Rb at 3.08 Å. At a charge of −3, with one unpaired electron and 66% of the atoms' spin on one O, one Rb atom nearby moves 1.0 Å towards the site, and then has 6 O at 2.73 to 3.30 Å, 3 Li at 2.95 to 3.12 Å and 1 Rb at 3.20 Å, while one other Rb atom moves 0.6 Å towards the site. At a charge of −2, one O atom nearby moves 2.3 Å, into the empty site, and then has 1 O at 1.49 Å. At a charge of −1, with one unpaired electron and 78% of the atoms' spin on two O, one O atom nearby moves 1.5 Å, and then has 1 O at 1.41 Å. At a charge of 0, one O atom nearby moves 1.6 Å, into the empty site, and then has 2 O at 1.44 to 1.49 Å.", "At a charge of −2 the defect can capture a hole from the valence-band top, which frees 3.05 eV. The atoms then move, by 8.7 amu^½ Å in mass-weighted distance, and give 1.08 eV to phonons, so the emission peaks at 1.97 eV. Of that relaxation, 0.52 eV is the correction for the cell's size, mostly for the ions' polarisation beyond it. The motion and its forces are only those within the cell. By the forces that set off that motion, the phonons' mean energy is 45 meV, and so the Huang–Rhys factor is 24. That makes the band 0.52 eV wide at half its height in the cold, and 0.62 eV at 300 K. The two states' parabolas cross 0.91 eV up, which is the classical barrier to capture without light. Any error in HSE06's gap passes into these energies. Stiff modes rule the phonons' mean energy, and far softer ones the atoms' motion, so that Huang–Rhys factor can't be trusted. The hole is taken from its band's edge, though by this method it first traps itself in this crystal, by 0.89 eV, which would lower the zero-phonon line by as much. In our tests in GaN, this method's emission peaks were 0.15 to 0.9 eV too low.", "At a charge of +2 and −2 at least one starting structure didn't settle, or rearranged the whole cell, and is left out. At a charge of −2 or above, the vacancy's holes can bond the anions around it in many ways. So further starting structures brought those anions together, or moved one towards the empty site. The most promising new structures, if any, were also relaxed in r²SCAN, and count where it finds them clearly lower. A still lower one isn't ruled out.", "With the Fermi level at the conduction-band bottom, Li on Si's site and a distant vacancy of Li together cost 3.1 eV less, so there this vacancy may turn into such a pair.", "O₂ is taken as no richer than at 1000 K and 1 bar, and all else is at 0 K. With the Fermi level less than 1.27 eV below the conduction-band bottom its energy is below zero, so it would form until it had pushed the Fermi level back.", "The size correction reaches 5.1 eV, so the energy at a charge of −3 and −4 is less sure. The level (+2/+1) lies inside r²SCAN's own valence band, and would leave the gap if it moved with that edge to HSE06's. By this method, the last hole at a charge of +2 is bound hardly more deeply, if at all, than one that traps itself in the perfect crystal, which gains 0.89 eV with its self-interaction avoided. So it may belong or pass to the host, and that charge may not be stable. The charge −3 is stable by only 0.12 eV, which is within this method's error, so it may not be stable at all. Its structure at a charge of +2 and +1 isn't described here, and may differ by bonds that are broken or made. Only the nearest neighbours are listed, so longer bonds may be left out. HSE06 often makes so wide a gap too narrow, by a few tenths of an eV or, in the widest, by over 2 eV, so levels may lie further from one edge or both than is given, and one just inside the true gap may be missed. The edges' error also passes into the formation energies of charged states, and of those with a shallow or localised carrier."], "on_the_method": {"known_error": "This sort of defect wasn't checked systematically, but donors' levels deeper than 0.1 eV were 0.4 eV from measured ones on average, and anion vacancies' 0.6 eV; formation energies were 0.5 eV off for Schottky and Frenkel pairs, nearly all in halides, and a like calculation of neutral oxygen vacancies was 0.8 eV off."}}, "run_times": {"this_property": ["Our DFT code, r²SCAN single point (18 atoms, 36 k-points): 9 s on 4 vCPUs (Intel Xeon).", "Our DFT code, HSE06 single point with band energies (18 atoms, 24 k-points, bands at 1 k-point): 49 s on 16 vCPUs (AMD EPYC).", "Our DFT code, r²SCAN single point with band energies (18 atoms, 84 k-points, bands at 4 k-points): 8 s on 16 vCPUs (Intel Xeon).", "Our DFT code, r²SCAN DFPT Γ-point phonons, permittivity and Born charges with their ground state (18 atoms, 36 k-points, further k-points of its own for the field's response): 1.7 min on 4 vCPUs (Intel Xeon 6975P-C).", "pydefect, finite-size charge corrections, 53 runs: 2 to 3 s each on 4 vCPUs, summing to 2.0 min.", "Its runs, timed or not, include those on the perfect crystal, and any on an element, but not those behind its hull of competing phases."]}}